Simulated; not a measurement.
{"formula": "Ti4GePN2", "space_group": "P-6m2", "property": "orbital make-up of the electronic states", "method": {"name": "r²SCAN, with Löwdin's projections of the states", "program": "our DFT code", "known_error": "In our tests on 61 crystals, our DFT code and VASP agreed within 0.05 eV on a centre and 1 point on a share nine times in ten, but another choice of orbitals often changes a share by 10 to 60% of itself, and typically moves a centre by 0.1 eV, or by 0.3 for an early metal's d and 0.7 for a metal's p."}, "notes": ["Our DFT code projects the states on free atoms' orbitals, made orthogonal by Löwdin's method, and our own script averages over energy, so counts and shares are approximate.", "A shell's centre is the mean energy of the middle 80% of its filled states, over all its element's atoms, and its marks are the means around their 10% and 90% points. Its count includes its share of the bonds, so a formally empty shell has one too.", "What a shell has below the lowest energy that is counted, as in the 2s bands of N, O and F, is left out, so its count can be short.", "Energies are from the Fermi level, and states are counted down to −12 eV, or −17 for Ge 4s. A shell may have gaps between its marks, so its centre is a mean and needn't be a level. Weight in a distant band can pull a mark far out, and the centre too.", "Densities of states are of both spins, and are converged to about 5%, except beside narrow peaks and in dips. Those at the Fermi level are averaged over about 0.1 eV, so beside a steep edge they take in its tail.", "The rest of the states lies in shells that aren't named, such as most elements' outer s, or in no orbital, as between the atoms. Most metals' empty p shells aren't projected on, so their neighbours' counts and shares take in part of that weight."], "values": {"filled_shells": {"Ti 3d": {"electrons_per_atom": 2.8, "centre_eV": -2.99, "lower_mark_eV": -6.4, "upper_mark_eV": -0.5}, "Ge 4s": {"electrons_per_atom": 1.5, "centre_eV": -9.06, "lower_mark_eV": -11.4, "upper_mark_eV": -5.1}, "Ge 4p": {"electrons_per_atom": 2.9, "centre_eV": -3.48, "lower_mark_eV": -7.6, "upper_mark_eV": -1.5}, "P 3p": {"electrons_per_atom": 3.7, "centre_eV": -3.88, "lower_mark_eV": -6.3, "upper_mark_eV": -1.3}, "N 2p": {"electrons_per_atom": 4.1, "centre_eV": -5.62, "lower_mark_eV": -6.8, "upper_mark_eV": -4.5}}, "states_at_the_fermi_level_per_eV_per_atom": 0.37, "mean_states_per_eV_per_atom_in_ranges_from_the_fermi_level": {"−1.5 to 0 eV": 0.41, "−0.3 to 0 eV": 0.37, "0 to 0.3 eV": 0.54, "0 to 1.5 eV": 0.65}, "shares_at_the_fermi_level_percent": {"Ti 3d": 82, "Ge 4p": 8, "N 2p": 3, "P 3p": 2, "Ge 4s": 1, "the rest": 3}, "states_at_the_fermi_level_per_eV_per_atom_of_its_element": {"Ti 3d": 0.61, "Ge 4s": 0.025, "Ge 4p": 0.24, "P 3p": 0.065, "N 2p": 0.048}}, "structure": {"cell": {"a": 3.097, "c": 12.012}, "sites": [["Ti", "2g", 0, 0, 0.357], ["Ti", "2h", "1/3", "2/3", 0.1693], ["Ge", "1a", 0, 0, 0], ["P", "1d", "1/3", "2/3", 0.5], ["N", "2i", "2/3", "1/3", 0.2609]], "relaxed_in": "r²SCAN", "starting_structure": "a calculated one from the Open Quantum Materials Database"}, "ground_state": {"method": "r²SCAN", "program": "our DFT code", "energy_above_hull_meV_per_atom": 49, "magnetic_order": "none"}, "notes_on_the_results": {"notes": ["Within 1.5 eV of the Fermi level the density of states, per eV and atom and averaged over about 0.1 eV, is highest (0.98) at +1.45 eV. Within 1.5 eV of the Fermi level it is lowest (0.28) at the lower end of that range."]}, "run_times": {"this_property": ["Our DFT code, r²SCAN single point with density of states (8 atoms, 507 k-points, 3,456-point k-mesh for the density of states): 47 s on 4 vCPUs (AMD EPYC)."]}}